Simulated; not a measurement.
{"formula": "PdPtBi2", "space_group": "P-3m1", "property": "Bader charges", "method": {"name": "r²SCAN, with Bader's analysis of the density", "program": "our DFT code", "known_error": "In our tests on over 100 crystals, our DFT code's and VASP's mean charges of an element differed by 0.01 e in the median, and by about 0.3 e at most, in perchlorates, where our DFT code's match a calculation with all the electrons."}, "notes": ["A Bader charge is not an oxidation state: in a salt it's usually smaller, and in an alloy it also counts how the atoms share the space.", "Our own script averages the atoms' charges, and gives any maximum of the density on a bond between two like atoms of a non-metal or metalloid to those atoms.", "Electrons between the atoms, as in an electride, count as an atom's unless the density has a maximum there.", "The values leave out spin–orbit coupling."], "values": {"mean_charges_e": {"Pd": -0.36, "Pt": -0.78, "Bi": 0.57}, "mean_basin_volumes_Å3": {"Pd": 19.6, "Pt": 22.7, "Bi": 24.5}}, "structure": {"cell": {"a": 4.328, "c": 5.631}, "sites": [["Pd", "1a", 0, 0, 0], ["Pt", "1b", 0, 0, 0.5], ["Bi", "2d", "1/3", "2/3", 0.2557]], "relaxed_in": "r²SCAN", "starting_structure": "a calculated one from the Materials Project"}, "ground_state": {"method": "r²SCAN", "program": "our DFT code", "energy_above_hull_meV_per_atom": 0, "magnetic_order": "none"}, "run_times": {"this_property": ["Our DFT code, r²SCAN single point with Bader charges (4 atoms, 2,250 k-points): 20 s on 4 vCPUs (AMD EPYC)."]}}